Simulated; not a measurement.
{"formula": "La4Rh2Pd", "space_group": "I-42d", "property": "optical response and colour of a metal", "method": {"name": "r²SCAN", "program": "dft", "known_error": "In our tests on 21 metals, its reflectance near 633 nm missed the measured one by 4 percentage points in the median, but by 19 to 28 in copper, TiN and AuAl₂, and in an earlier test by 38 in VN."}, "notes": ["The spectrum is that of independent particles, without local fields or spin–orbit coupling. The free electrons' damping isn't calculated, but taken as 0.1 eV. The transitions between bands are smeared by 0.1 eV, and their lifetimes, which would smooth peaks and dips, are left out.", "A reflectance is a flat surface's at normal incidence, and the colour is that of its mirror reflection in daylight. They and ε are means over polarisations. The film is free-standing and has that mean ε, and the sunlight is AM1.5G. The sphere is far smaller than the wavelength, and a value for a range is a mean over photon energy. The dip is the lowest clear local minimum from 390 to 750 nm, and its place is only rough.", "r²SCAN misplaces the f levels of La, so the transitions from or to them are unreliable.", "The lowest plasmon is taken as the first energy at which ε₁ rises through zero with an ε₂ under 2, or under 5 if that zero is sharp. The strongest peak of energy loss can lie far higher. Over 8 eV ε₁ often grazes zero, so the plasmon can be many eV wide, and another zero could have counted. Its energy hasn't been tested against measurement."], "values": {"unscreened_plasma_energy_of_free_electrons_eV": 1.58, "least_unscreened_plasma_energy_over_polarisations_eV": 1.53, "polarisation_of_plasmon_and_onset": "none, as they are those of the mean ε", "lowest_plasmon_eV": 10.63, "interband_onset_eV": null, "reflectance_percent": {"450 nm": 50, "550 nm": 52, "633 nm": 53, "650 nm": 54}, "permittivity_at_633_nm": {"ε1": 0.2, "ε2": 19}, "dip_in_reflectance": {"wavelength_nm": 460, "reflectance_percent": 50}, "interband_ε2": {"0.5 eV": 76, "0.75 eV": 55, "1 eV": 42, "1.25 eV": 30, "1.5 eV": 24, "2 eV": 19, "3 eV": 16, "5 eV": 7.7}, "colour_CIELAB": {"L*": 77, "a*": -1, "b*": 2, "C*": 2}, "sunlight_absorbed_by_an_opaque_piece_percent": 43, "daylight_through_a_10_nm_film_percent": 23, "width_of_hyperbolic_range_eV": 0.0, "absorption_of_a_small_sphere_in_water_um2_per_um3": {"400 to 700 nm": 14, "700 to 1350 nm": 5.0}, "mean_interband_ε2_from_800_to_2500_nm": 42}, "structure": {"cell": {"a": 9.144, "c": 8.906}, "sites": [["La", "16e", 0.0553, 0.193, 0.3273], ["Rh", "8d", 0.3686, 0.25, 0.125], ["Pd", "4a", 0, 0, 0]], "relaxed_in": "r²SCAN", "starting_structure": "a calculated one from the Alexandria database"}, "ground_state": {"method": "r²SCAN", "program": "dft", "energy_above_hull_meV_per_atom": 0, "magnetic_order": "none"}, "notes_on_the_results": {"notes": ["The free electrons' plasma energy is 1.58 eV (1.6 across c and 1.5 along c). The mean ε₁ first rises through zero at 1.37 eV, but with an ε₂ of 25 that is too damped to count as a plasmon. The lowest zero that is sharp, or has little loss, is the plasmon at 10.63 eV.", "The mean ε₂ of the transitions between bands is already over 1 at 0.3 eV, the lowest energy that is looked at, so no onset is given. A clear window, in which it stays under 1 just above the plasmon, is looked for only where the plasmon lies under 5 eV.", "At 633 nm, by axis, ε is −0.33 + 19i across c and 1.3 + 20i along c.", "The absorption of a small sphere of it in water has no strong, clear peak between 0.5 and 5 eV, but rises to 70 μm² per μm³ by 5 eV. The sphere's plasmon needs ε₁ near −3.5 and a small ε₂.", "From 0.89 eV to 1.44 eV, ε₁ is negative for one polarisation and positive for another, and that is the widest of several such stretches. But to count as hyperbolic it has to be larger in size than ε₂ in both, and no such range is 0.05 eV wide. Within that stretch it comes nearest at 1.33 eV, where ε is −3.4 + 25i across c and 3.7 + 28i along c."]}, "run_times": {"this_property": ["r²SCAN single point with independent-particle optics (14 atoms, 192 k-points, 326 bands, k·p interpolation between the k-points): 6.1 min on 4 vCPUs (AMD EPYC)."]}}